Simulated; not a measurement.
{"formula": "CsNp2Se6", "space_group": "C2/m", "property": "relaxed structure and formation energy", "method": {"name": "r²SCAN+rVV10", "program": "dft", "known_error": "On compounds of Pa to Cm in our tests, with or without rVV10, it missed over 50 measured formation enthalpies by 0.07 to 0.08 eV per atom and 147 volumes by 2.2% on average."}, "notes": ["A learned potential took the relaxation's first steps, and DFT finished it. No distortion of lower symmetry was looked for, except any that an order of spins or orbitals brings, so the crystal may be unstable against one.", "The values with spin–orbit coupling rest on a further run, with no atom moved and the spins started along c. All the others leave it out. With Pa to Cm we haven't tested the coupling's effect on the formation energy against measurement, and it can differ much between functionals and between programs.", "The hull is built from a list of measured and predicted phases of these elements, in the same method. Most of those were relaxed by a learned potential and then loosely by DFT, which in a few left the potential's cell as it was.", "In our tests the cohesive energies of Th to Cm missed by up to 1 eV per atom.", "The states at the Fermi level are averaged over about 0.1 eV.", "A label such as Se1 counts that element's sites, in the structure's order.", "The formation energy is relative to bcc Cs, α-Np and trigonal Se.", "A partly filled 5f shell has several states in r²SCAN, and a calculation can end in one that is up to 0.1 eV per atom above the lowest, with another gap and another ranking of the magnetic orders. An order of the 5f electrons can distort a crystal far more here than it really does: in our tests it strained a cubic one by 3.5%.", "The moments on neptunium are the spins alone, without the orbital moment, which opposes the spin and is usually as large or larger. The real moments on neptunium, and their order, may be quite different, or they may vanish.", "Neptunium has no stable isotope, so this crystal is radioactive.", "r²SCAN puts the filled 5f levels of neptunium too high and the empty ones too low, which can close a gap, and then makes its magnetic order unreliable.", "r²SCAN+rVV10 can give a metal moments that are too large, or that the real one lacks, and can choose the wrong order."], "caution": "Some of these results are doubtful; see the notes after them.", "values": {"formation_energy_eV_per_atom": -1.397, "energy_above_hull_meV_per_atom": 16, "cohesive_energy_eV_per_atom": 4.38, "band_gap_eV": 0.0, "states_at_fermi_level_per_eV_per_atom": 0.35, "unenhanced_sommerfeld_coefficient_mJ_per_K2_per_mol_of_atoms": 0.83, "density_g_per_cm3": 6.45, "volume_Å3_per_atom": 30.92, "magnetic_order": "ferromagnetic", "kind_of_order_is_decided_in_this_method": false, "net_moment_μB_per_formula_unit": 7.0, "formation_energy_with_spin_orbit_eV_per_atom": -1.37, "band_gap_with_spin_orbit_eV": 0.0, "states_at_fermi_level_with_spin_orbit_per_eV_per_atom": 0.4, "dimensions_of_bonding": 3, "is_polar": false, "nearest_neighbours_Å": {"Se–Se": 2.39, "Np–Se": 2.9, "Cs–Se": 3.59}, "neighbours": {"Cs": "8 Se (4 at 3.59 and 4 at 3.82 Å)", "Np": "8 Se at 2.90 to 3.04 Å", "Se1": "4 Np (2 at 2.90, 1 at 2.91 and 1 at 2.97 Å)", "Se2": "1 Se at 2.39 Å, 2 Np at 2.95 Å and 2 Cs at 3.59 Å", "Se3": "1 Se at 2.39 Å, 2 Np at 3.04 Å and 2 Cs at 3.82 Å"}, "lowest_mixture_of_other_formulas": [{"formula": "CsNp2Se5", "space_group": "Cmcm", "share_of_atoms": 0.533, "formation_energy_eV_per_atom": -1.565, "structure_is_by_analogy": true}, {"formula": "Np2Se5", "space_group": "P4_2/nmc", "share_of_atoms": 0.311, "formation_energy_eV_per_atom": -1.431, "structure_is_from": "the Materials Project"}, {"formula": "Cs2Se5", "space_group": "P2_12_12_1", "share_of_atoms": 0.156, "formation_energy_eV_per_atom": -0.75, "structure_is_from": "the Materials Project"}], "energy_above_that_mixture_meV_per_atom": 0}, "structure": {"cell": {"a": 23.76, "b": 4.179, "c": 5.623, "beta": 94.39}, "sites": [["Cs", "2a", 0, 0, 0], ["Np", "4i", 0.1894, 0, 0.2323], ["Se", "4i", 0.2255, 0, 0.739], ["Se", "4i", 0.3777, 0, 0.0288], ["Se", "4i", 0.3937, 0, 0.6144]], "relaxed_in": "r²SCAN+rVV10", "before_relaxation": {"source": "a calculated one from the Materials Project", "space_group": "Immm", "cell": {"a": 4.149, "b": 5.454, "c": 24.079}, "sites": [["Cs", "2a", 0, 0, 0], ["Np", "4i", 0, 0, 0.1862], ["Se", "4j", 0.5, 0, 0.2697], ["Se", "8l", 0, 0.2569, 0.3818]]}}, "notes_on_the_results": {"notes": ["The crystal's relaxation began in space group Immm with 9 atoms in the primitive cell, and didn't keep that symmetry.", "Through its 8 Se, Np shares faces with 2 Np, edges with 4 Np, and corners with 2 Np. That count leaves out Cs.", "The crystal lies 16 meV per atom above another structure of this formula, one built by analogy with a form of KNp₂Se₆, in space group Immm. That structure has a formation energy of −1.413 eV per atom and 30.1 Å³ per atom, and is listed with 9 atoms in its primitive cell. On its own mesh of k-points, that structure's gap is zero in r²SCAN+rVV10 (a full calculation may find another magnetic order, and a gap that differs by about 1 eV).", "The magnetic order is undecided, since an order that lay near or below parallel spins in rougher runs has no final run on this structure."]}, "run_times": {"relaxation_and_ground_state": ["r²SCAN+rVV10 single point, 3 runs (9 atoms, spin-polarised): from 79 s (40 k-points) to 2.8 min (120 k-points, light settings) on 4 vCPUs (Intel Xeon), summing to 5.6 min.", "r²SCAN+rVV10 single point, 15 runs (spin-polarised): from 28 s to 6.3 min (both of those: 18 atoms, 60 k-points, light settings) on 16 vCPUs, summing to 32 min.", "r²SCAN+rVV10 relaxation, 4 runs (spin-polarised): from 2.5 min (18 atoms, 80 k-points, 4 steps) to 14 min (18 atoms, 90 k-points, 12 steps) on 16 vCPUs (Intel Xeon), summing to 32 min.", "r²SCAN+rVV10 single point with band energies, 2 runs (9 atoms, 405 k-points, spin-polarised): 2.4 min (bands at 264 k-points) and 3.0 min (bands at 16 k-points) on 16 vCPUs.", "r²SCAN+rVV10 single point with density of states (9 atoms, 64 k-points, 512-point k-mesh for the density of states, spin-polarised): 79 s on 16 vCPUs (Intel Xeon).", "r²SCAN+rVV10+SOC single point with density of states (9 atoms, 64 k-points, 512-point k-mesh for the density of states): 7.8 min on 16 vCPUs (Intel Xeon).", "Together these used 21 vCPU-hours."]}}